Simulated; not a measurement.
{"material": "A free film of polar orthorhombic (Pca2₁) HfO2 with (101) faces, 8 layers of cations thick, at its crystal's own lattice, with 1 × (3 O replaced by 2 N) on each face of the cell", "series": ["A free film of polar orthorhombic (Pca2₁) HfO2 with (101) faces, 8 layers of cations thick, at its crystal's own lattice, with both faces ended alike. What changes is the ending.", "A free film of HfO2 with faces that come from the fluorite cube's {110}, 8 layers of cations thick, at its crystal's own lattice, with 1 × (3 O replaced by 2 N) on each face of the cell. What changes is the phase and its face.", "A free film of a compound in the phase polar orthorhombic (Pca2₁) with (101) faces, 8 layers of cations thick, at its crystal's own lattice, with 1 × (3 O replaced by 2 N) on each face of the cell. What changes is the compound."], "method": "Plane-wave PAW DFT in VASP 6.6.1, with static nuclei and a 600 eV cutoff, on a neutral periodic film of Hf16O26N4 with 14 Å of vacuum and a dipole correction. It was cut from the crystal's r²SCAN+rVV10 structure (indexed on a cell of 5.225, 5.015 and 5.038 Å at 90.0°, 90.0° and 90.0°), with a face of 5.015 × 7.258 Å at 90.0°. Energies are on a 2×1 k-mesh that is shifted off Γ. Levels are on a 2×2 one with Γ, which can miss a band's edge, and so are HSE06's energies, as differences from r²SCAN+rVV10's. One-shot HSE06 is HSE06's energy and levels on r²SCAN+rVV10's orbitals, without self-consistency. There is no vibrational energy, substrate or electrode. The learned potential PET-MAD, with an electrostatic term of ours, relaxed 1302 arrangements of a face on 1 cut of the crystal, with the inside held, and then 64 whole films. It also relaxed 1 start made from the forms that like films take at another thickness or strain, in a smaller cell or in a like compound. With steps from PET-MAD, r²SCAN+rVV10 relaxed 7 structures, and this is the lowest. The others ended +0.22, +0.32, +0.32, +0.54, +1.21 and +1.22 eV from it. One that only DFT keeps may have little or no barrier against leaving its phase. No larger cell was searched, and no other phase unless this film or a like one fell into it. Every atom was free, with no symmetry. The other functionals' values are single points on that structure and on its crystal's. By our own marks, a film keeps its phase if at most a twentieth of its middle layers' bonds break, as few are new, and as vectors they lie within 0.35 Å of the crystal's on average. A bond that moves by over 1.2 Å counts as broken.", "known_errors": ["We have no measured energy for this sort of ending.", "The crystals' ionisation energies in HSE06, one-shot or self-consistent, against 9 from photoemission on oxides and GaN: 7% off on average (our mark is 10%), and 3 are too large in size; the changes between them are 71% off (mark 50%), and 24 of 27 go the right way. This missed our marks.", "A search with twice the effort, from another seed, found a lower form, by over 0.02 J/m², in 3 of 34 films with an ending or moved ions that keep their phase. The largest gain was 0.09 J/m², or 8% of their mean surface energy.", "The records give the forms so found, but a film with no such start may have missed as much.", "In PBEsol, Quantum ESPRESSO's energies for each area differ from VASP's by 1.1% on average, in 82 of our bare films.", "On average over the 348 of our bare HfO2 films that had both, one-shot HSE06 differs from self-consistent HSE06 by 0.3% in the energy for each area, +0.05 eV (+0.6%) in the ionisation energy and +0.13 eV (+2.5%) in the gap.", "Another code, our DFT code, with its own PAW files, puts the polar, antipolar and tetragonal crystals' r²SCAN+rVV10 energies over the monoclinic's within 2.1 meV per cation of VASP's, and within 3.5%."], "doubts": ["Some of these results are doubtful; see the notes after them."], "thickness_at_the_crystal's_density_nm": 1.45, "r²SCAN+rVV10_phase": "Of the 81 bonds that its middle has as cut, it has broken 8, and it has made 3 new. As vectors they lie 0.58 Å from the crystal's. The coordination there is 6.1. So it has left its phase, as it was cut. Of the compound's crystals that we calculated, each turned and strained to fit, the nearest to its middle is non-polar orthorhombic (Pbcn), with the atoms a root-mean-square 0.37 Å off, and the next is tetragonal (P4₂/nmc), at 0.38 Å. That is no close fit.", "energies": {"about": "The film's energy over that of its crystal and the gases, for the area of its two faces, so it's their mean. The cell takes up 4 NH3 and gives off 6 H2O, as free molecules at 0 K.", "excess_energy_J_per_m2": {"r²SCAN+rVV10": 4.156, "r²SCAN": 3.808, "PBEsol": 3.496, "LDA": 3.98, "one-shot HSE06": 3.406, "HSE06": 3.395, "spread_as_percent_of_the_main_value": 18}, "the_compound's_usual_phase": "monoclinic (P2₁/c)", "the_film's_energy_over_that_phase's_crystal_and_the_gases_meV_per_cation": {"r²SCAN+rVV10": 1224.8, "r²SCAN": 1143.1, "PBEsol": 1052.7, "LDA": 1178.7, "one-shot HSE06": 1038.9, "HSE06": 1036.6}, "its_own_crystal's_part_of_that_meV_per_cation": {"r²SCAN+rVV10": 44.8, "r²SCAN": 61.7, "PBEsol": 60.0, "LDA": 48.6, "one-shot HSE06": 71.9, "HSE06": 72.4}, "coverage": "2.75 × (3 O replaced by 2 N) per nm²", "energy_of_the_change_from_the_bare_film_eV": {"for": "each (3 O replaced by 2 N)", "r²SCAN+rVV10": 4.057, "r²SCAN": 3.885, "PBEsol": 3.467, "LDA": 4.029, "one-shot HSE06": 3.349, "HSE06": 3.344, "methods_agree_on_the_sign": "yes"}}, "r²SCAN+rVV10_stress": {"about": "The film's stress beyond its crystal's, as the mean of its two faces. It's positive where a face would shrink, and x is along the cell's first axis.", "excess_stress_N_per_m": {"xx": -3.51, "yy": 7.13, "xy": -0.02}}, "r²SCAN+rVV10_polarisation": {"the_crystal's_bound_charge_by_formal_charges": "0.91 e on each face of the cell (40 μC/cm²), positive on the bottom"}, "levels_eV": {"the_top's_vacuum_over_the_bottom's": {"r²SCAN+rVV10": -0.01, "r²SCAN": -0.01, "PBEsol": -0.01, "LDA": -0.01, "HSE06": -0.01}, "about_the_edges": "Against the vacuum beside each face. The film's own edges are its last filled and first empty levels, wherever in the film they lie.", "the_film's_own_edges": {"r²SCAN+rVV10": {"top": {"ionisation_energy": 5.39, "electron_affinity": 1.37}, "bottom": {"ionisation_energy": 5.4, "electron_affinity": 1.38}, "gap": 4.01}, "one-shot HSE06": {"top": {"ionisation_energy": 6.06, "electron_affinity": 1.21}, "bottom": {"ionisation_energy": 6.07, "electron_affinity": 1.21}, "gap": 4.86}, "HSE06": {"top": {"ionisation_energy": 5.96, "electron_affinity": 1.21}, "bottom": {"ionisation_energy": 5.97, "electron_affinity": 1.22}, "gap": 4.74}}}, "r²SCAN+rVV10_structure": {"about": "Coordinations are Hoppe's effective ones, with their weighted bond lengths. An anion's charge is Bader's, with its hydrogens'. A face's anions are those down to 1.2 Å under its outer layer of cations.", "space_group_within_0.05_A": "P2_1", "its_cut_leaves_two_like_faces": false, "the_crystal": {"coordination": 6.8, "bond_A": 2.131, "bader_charge_e": 2.66, "anions": ["4 O on 3 cations at 2.10 Å, -1.32 e", "4 O on 4 cations at 2.17 Å, -1.34 e"]}, "layers_of_cations_from_the_top": {"coordination": [4.7, 6.1, 6.3, 5.9, 5.9, 6.3, 6.1, 4.7], "bond_A": [2.049, 2.139, 2.129, 2.096, 2.096, 2.129, 2.139, 2.049], "bader_charge_e": [2.45, 2.57, 2.63, 2.66, 2.66, 2.63, 2.57, 2.45]}, "spacings_between_them_A": [1.474, 1.928, 1.933, 1.928, 1.934, 1.927, 1.475], "their_changes_from_the_crystal's_percent": [-18.7, 6.3, 6.6, 6.3, 6.7, 6.3, -18.6], "each_face's_anions_and_any_foreign_ones_inside": {"top": ["4 O on 3 cations at 2.13 Å, -1.33 e"], "bottom": ["4 O on 3 cations at 2.13 Å, -1.33 e"], "inside": ["4 N on 4 cations at 2.14 Å, -1.67 e"]}, "cell_A": [[5.015, 0.0, 0.0], [0.0, 7.258, 0.0], [0.0, 0.0, 27.7]], "fractional_positions": {"O": "0.4759 0.4801 0.7470; 0.5663 0.9922 0.7389; 0.9522 0.5101 0.7333; 0.0763 0.1848 0.7057; 0.9578 0.8178 0.6757; 0.9726 0.4735 0.6275; 0.0575 0.0822 0.6063; 0.5453 0.9736 0.6024; 0.5410 0.5248 0.5817; 0.0532 0.7499 0.5605; 0.0018 0.3288 0.5341; 0.5112 0.2201 0.5334; 0.4786 0.8046 0.5124; 0.9785 0.0135 0.4876; 0.0114 0.5978 0.4665; 0.5021 0.4894 0.4660; 0.5536 0.0681 0.4395; 0.0409 0.2930 0.4183; 0.0451 0.8446 0.3976; 0.5574 0.7359 0.3937; 0.4729 0.3445 0.3726; 0.4579 0.0004 0.3243; 0.5762 0.6331 0.2944; 0.4523 0.3076 0.2666; 0.0668 0.8256 0.2610; 0.9759 0.3380 0.2530", "Hf": "0.7128 0.2568 0.7279; 0.6875 0.7238 0.7269; 0.2351 0.4678 0.6832; 0.2945 0.9970 0.6653; 0.7653 0.7295 0.6126; 0.7380 0.2648 0.5966; 0.2439 0.0084 0.5424; 0.2735 0.5416 0.5272; 0.7737 0.2765 0.4727; 0.7440 0.8096 0.4577; 0.2382 0.5531 0.4033; 0.2656 0.0884 0.3874; 0.7944 0.8211 0.3348; 0.7352 0.3502 0.3168; 0.1874 0.0940 0.2730; 0.2129 0.5610 0.2721", "N": "0.4566 0.7113 0.6696; 0.5297 0.2611 0.6637; 0.0297 0.5568 0.3363; 0.9565 0.1063 0.3303"}}, "notes_on_the_results": {"doubts": ["This film has left the phase that it was cut from, so its values are those of what it became, and its energy for each area isn't that phase's surface energy. ", "The bare film that its change counts from is only metastable, 0.27 J/m² over one that has left the phase, in r²SCAN+rVV10."]}, "run_times": ["a crystal's r²SCAN+rVV10 relaxation in VASP, with steps from PET-MAD, 6 runs (12 atoms): 264 to 519 s each on 8 vCPUs (AMD EPYC).", "a search of the faces with the learned potential PET-MAD, 5 runs (46 to 48 atoms): 256 to 598 s each on 16 vCPUs (AMD EPYC, Intel Xeon).", "a film's r²SCAN+rVV10 relaxation in VASP, with steps from PET-MAD, 13 runs (46 to 48 atoms): 300 to 2,197 s each on 16 vCPUs (AMD EPYC, Intel Xeon).", "relaxations with the learned potential PET-MAD, 6 runs (46 to 48 atoms): 34 to 105 s each on 8 vCPUs (AMD EPYC, Intel Xeon).", "a film's single points in VASP, in r²SCAN+rVV10, r²SCAN, PBEsol and the LDA, with Bader's charges by critic2, 2 runs (46 to 48 atoms): 399 to 699 s each on 16 vCPUs (AMD EPYC, Intel Xeon).", "a film's one-shot HSE06 single point in VASP, after one in r²SCAN+rVV10, 2 runs (46 to 48 atoms): 461 to 593 s each on 16 vCPUs (Intel Xeon).", "a film's HSE06 single point in VASP, after one in r²SCAN+rVV10, 2 runs (46 to 48 atoms): 3,034 to 3,545 s each on 32 vCPUs (AMD EPYC, Intel Xeon).", "a crystal's single points in VASP, in r²SCAN+rVV10, r²SCAN, PBEsol and the LDA, with Bader's charges by critic2, 2 runs (12 atoms): 183 to 257 s each on 8 vCPUs (AMD EPYC).", "a crystal's one-shot HSE06 single point in VASP, after one in r²SCAN+rVV10, 3 runs (12 atoms): 124 to 227 s each on 8 vCPUs (AMD EPYC).", "a crystal's HSE06 single point in VASP, after one in r²SCAN+rVV10, 3 runs (12 atoms): 583 to 751 s each on 32 vCPUs (AMD EPYC).", "a crystal's r²SCAN+rVV10 relaxation in VASP, with steps from PET-MAD, 3 runs (12 to 24 atoms): 415 to 482 s each on 16 vCPUs (AMD EPYC).", "a crystal's single points in VASP, in r²SCAN+rVV10, r²SCAN, PBEsol and the LDA, with Bader's charges by critic2 (12 atoms): 176 s on 16 vCPUs (AMD EPYC).", "a molecule's r²SCAN+rVV10 relaxation in VASP, and its single points in the other functionals, 2 runs (3 to 4 atoms): 344 to 457 s each on 16 vCPUs (AMD EPYC, Intel Xeon)."]}